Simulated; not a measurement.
{"formula": "CuCl", "space_group": "F-43m", "property": "the elastic constants, and the bulk, shear and Young's moduli", "method": {"name": "small strains, starting from the crystal as relaxed in vdW-DF2", "program": "VASP 6.6.1", "run_in": "vdW-DF2", "as_run": ["VASP strained the relaxed crystal, in vdW-DF2."], "in_general": "The cell is strained slightly along each independent direction, its atoms are relaxed, and the elastic constants are read from the stresses, in the ground state's own method and magnetic order. The moduli are Hill's means for a dense polycrystal at 0 K. They say how a perfect crystal gives at first, and nothing of when it yields or breaks. Our DFT code, VASP or ABINIT gives the forces and stresses, and our own scripts fit the constants to them. Outside our DFT code they also relax the atoms, and they correct VASP's stress for its cutoff."}, "notes": ["VASP strained the relaxed crystal, in vdW-DF2."], "structure": {"cell": {"a": 5.613}, "sites": [["Cu", "4a", 0, 0, 0], ["Cl", "4c", 0.25, 0.25, 0.25]], "relaxed_in": "vdW-DF2", "starting_structure": "a measured one from the Crystallography Open Database"}, "values": {"bulk_modulus_in_GPa": 40, "shear_modulus_in_GPa": 8, "Young's_modulus_in_GPa": 22}, "notes_on_the_results": {"notes": ["Elastic constants in GPa (atoms relaxed under strains of about 1%): C₁₁ = 45.8, C₁₂ = 37.0, C₄₄ = 11.1.", "A polycrystal, by Hill's mean: bulk modulus 40.0 GPa, shear modulus 7.7 GPa, Young's modulus 21.6 GPa, Poisson's ratio 0.41."]}, "run_times": {"this_calculation": ["The learned potential PET-OMat, finite-difference Hessian to precondition DFT's relaxation, 2 runs (2 atoms): 13 to 14 s each on 4 vCPUs (AMD EPYC).", "VASP, vdW-DF2 relaxation in a fixed cell for the elastic constants, 2 runs (2 atoms, 21×21×21 k-mesh): 3.5 min (3 steps) and 5.5 min (4 steps) on 16 vCPUs.", "Together these used 2.4 vCPU-hours."]}}